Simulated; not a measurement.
{"formula": "K4CuAuSb2", "space_group": "C2/m", "property": "refractive index and optical absorption", "method": {"name": "r²SCAN+rVV10 by independent particles, moved to HSE06's gap, without excitons, local fields, phonons or spin–orbit coupling", "program": "dft", "known_error": "In our tests on 54 crystals with direct gaps over 1.2 eV, it missed the refractive index measured below the gap by 3% on average, while Abbe numbers were about a quarter too high, and absorption near the edge was often only half the measured."}, "notes": ["If p, d or f levels of Au and Sb form a band edge, spin–orbit coupling mixes them, which can brighten a weak or forbidden transition, though not one that parity forbids, and can shrink the spread between polarisations.", "The onsets share the error of HSE06's gap. In our tests on 80 compounds of Cu or Ag, HSE06 missed the measured gap by 0.35 eV on average, and was usually too narrow.", "The remaining notes are on the crystal's structure and ground state.", "The gap in r²SCAN+rVV10 is typically 20 to 30% too narrow, by our tests."], "caution": "Some of these results are doubtful; see the notes after them.", "values": {"refractive_index_at_long_wavelengths": 2.66, "electronic_permittivity": 7.06, "refractive_index_at_589_nm": 3.39, "refractive_index_at_589_nm_by_polarisation": {"along b": 2.73, "at 45° from c": 3.41, "at 43° from a": 3.91}, "birefringence_at_long_wavelengths": 0.636, "birefringence_at_589_nm": 1.18, "abbe_number": null, "onset_of_direct_absorption_at_1_per_μm_eV": 2.06, "onset_above_band_gap_eV": 0.44, "onset_of_direct_absorption_at_10_per_μm_eV": 2.38, "direct_absorption_at_589_nm_per_μm": 1.3, "efficiency_of_an_ideal_solar_cell_0.5_μm_thick_by_direct_absorption_percent": 17.5}, "structure": {"cell": {"a": 7.911, "b": 10.411, "c": 6.234, "beta": 91.29}, "sites": [["K", "8j", 0.1585, 0.3302, 0.2548], ["Cu", "2a", 0, 0, 0], ["Au", "2c", 0, 0, 0.5], ["Sb", "4i", 0.2595, 0, 0.2363]], "relaxed_in": "r²SCAN+rVV10", "starting_structure": "a calculated one from the Open Quantum Materials Database"}, "ground_state": {"method": "r²SCAN+rVV10", "program": "dft", "energy_above_hull_meV_per_atom": 18, "magnetic_order": "none"}, "notes_on_the_results": {"notes": ["Every transition is moved up by 0.42 eV, which makes the least direct gap 1.81 eV, as in HSE06. The band gap in HSE06 is 1.62 eV, and without phonons nothing is absorbed between the two.", "The transition across r²SCAN+rVV10's least direct gap, at Γ, is weak: its Kane energy 2|p|²/m is 0.32 eV, as a mean over polarisations. The first transition at that point whose mean Kane energy is 1 eV or more lies 0.41 eV higher.", "Some polarisation reaches 1 per μm at 1.86 eV, and at 2.24 eV all of them do, a spread of 0.37 eV. The first polarisation lies along b and the last nearly perpendicular to the ab plane, 90° apart.", "Up to 9 eV, the mean ε₂, smoothed by 0.1 eV, has peaks of 12 at 2.7 eV, 12 at 3.3 eV and 5.3 at 5.6 eV.", "Light of 589 nm lies above the direct gap, so the index there is the real part of a complex one, which we haven't tested and which can change fast with the wavelength. The mean index rises by 1.1043 from 656 to 486 nm, for an Abbe number of 2.2, which doesn't count, since the crystal absorbs at or near those wavelengths.", "Sunlight (AM1.5G) offers 25.0 mA/cm² above the band gap of 1.62 eV, of which a film 500 nm thick on a mirror, with no reflection at its front, absorbs 14.6 by direct transitions. With only the radiative loss of a perfect absorber with that gap, a film's efficiency would be 17.5%.", "Spin–orbit coupling, which is left out, narrows the least direct gap by 0.06 eV, and may move the onsets by as much."]}, "run_times": {"this_property": ["HSE06 single point with band energies (8 atoms, 64 k-points, bands at 1 k-point): 10 s on 16 vCPUs (AMD EPYC).", "r²SCAN+rVV10 single point with independent-particle optics (8 atoms, 75 k-points, 97 bands, k·p interpolation between the k-points): 57 s on 4 vCPUs (Intel Xeon).", "r²SCAN+rVV10 single point with independent-particle optics (8 atoms, 75 k-points, 1 k-point for the optics, 14 empty bands): 48 s on 4 vCPUs (Intel Xeon).", "Together these used 9.7 vCPU-minutes."]}}